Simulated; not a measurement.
{"formula": "Y2MgFeC", "space_group": "P4/mmm", "property": "surface energy and work function", "of": {"face": "(0 0 1)", "terminations": ["Y2C, with MgFe at 1.89 Å beneath it as cut", "MgFe, with Y2C at 1.89 Å beneath it as cut"]}, "method": {"name": "r²SCAN on a slab", "program": "dft", "known_error": "In our r²SCAN tests on four faces of Fe and Ni, work functions were 0.25 to 1.0 eV too low, and Fe's mean surface energy matched measurement; other magnets' are untested."}, "notes": ["The slab was started in the crystal's magnetic order, and no other was tried at the face.", "The surface stress is rough: in our test on one face of a metal, it went from 0.8 to 1.9 N/m with the mesh and the thickness.", "The moments are sizes, for each element's outermost atoms, however deep those lie. Each is within a sphere whose radius is about 0.4 of its atom's shortest bond, so a change in that bond at the face changes the value by that alone.", "The cut breaks 15.6 Y–Fe (3.16 Å), 15.6 Y–Mg (3.16 Å) and 3.9 Fe–C (1.90 Å) bonds per nm², for the two new faces together.", "The slab's two sides differ, so its energy and stress are their means, and any pair of numbers is in the order of the terminations.", "The slab is bare and stoichiometric. A learned potential (PET-OMat) chose its cut and starting positions, from which r²SCAN relaxed it, with its middle held. A reconstruction may have been missed, and no other thickness was tried.", "The remaining notes are on the crystal's structure and ground state.", "r²SCAN puts the magnetic metals Cr, Fe and Co too low in energy beside many of their compounds, so one that has been made can seem unstable, most of all where that element is among its competing phases.", "r²SCAN can give a metal moments that are too large, or that the real one lacks, and can choose the wrong order."], "caution": "Some of these results are doubtful; see the notes after them.", "values": {"mean_surface_energy_J_per_m2": 1.44, "work_function_eV": [2.89, 3.61], "mean_tensile_surface_stress_averaged_over_directions_N_per_m": 2.2, "outer_atoms_move_out_from_slab_middle_A": [{"Y": 0.05, "C": 0.01}, {"Mg": 0.4, "Fe": -0.06}], "moment_within_spheres_of_topmost_atoms_μB": [{"Fe": 2.19}, {"Fe": 2.7}], "their_moment_within_spheres_in_the_crystal_μB": [{"Fe": 2.03}, {"Fe": 2.03}]}, "structure": {"cell": {"a": 5.069, "c": 3.791}, "sites": [["Y", "2e", 0, 0.5, 0.5], ["Mg", "1a", 0, 0, 0], ["Fe", "1c", 0.5, 0.5, 0], ["C", "1d", 0.5, 0.5, 0.5]], "relaxed_in": "r²SCAN", "starting_structure": "a calculated one from the Open Quantum Materials Database", "slab": {"atoms": 20, "thickness_A": 15.2, "surface_cell": {"a": 5.07, "b": 5.07, "gamma": 90.0}}}, "ground_state": {"method": "r²SCAN", "program": "dft", "energy_above_hull_meV_per_atom": 57, "magnetic_order": "antiferromagnetic"}, "notes_on_the_results": {"notes": ["The final run lies 0.04 J/m² below the end of the relaxation, so it may be in another state of its spins or orbitals, in which the atoms weren't relaxed.", "The final run leaves forces of up to 0.09 eV/Å, so the moves are rough.", "Another cut of this face gives 1.51 J/m²."]}, "run_times": {"this_property": ["The learned potential PET-OMat, first guess at the structure, which DFT may not use (10 atoms): 7 s on 4 vCPUs (Intel Xeon).", "The learned potential PET-OMat, screening and relaxations of candidate slabs, 3 runs (at most 96 atoms): from 46 s (1 face) to 5.3 min (12 faces) on 16 vCPUs, summing to 7.2 min.", "r²SCAN relaxation in a fixed cell, 5 runs (spin-polarised, cell with vacuum): from 2.1 min (30 atoms, 30 k-points, 5 steps) to 4.3 min (30 atoms, 40 k-points, 5 steps) on 16 vCPUs, summing to 16 min.", "r²SCAN single point, 9 runs (spin-polarised): from 13 s (10 atoms, 1,089 k-points) to 8.5 min (30 atoms, 64 k-points, cell with vacuum) on 16 vCPUs, summing to 26 min.", "Together these used 13 vCPU-hours.", "These runs were for 5 cuts of its faces together."]}}